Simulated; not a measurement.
{"property": "XPS core-level shifts at a defect", "host": "zircon, ZrSiO₄", "formula": "ZrSiO4", "space_group": "I4_1/amd", "defect": "P on a site of Si next to a vacancy of Zr", "symbol": "P_Si–v_Zr(-1)", "charge": -1, "series": ["Core-level shifts of P in zircon, ZrSiO₄", "Core-level shifts of the host's atoms around a guest on a site of Si next to a vacancy of Zr in zircon, ZrSiO₄"], "method": "Every value is calculated by DFT, and not measured, in the plane-wave PAW program VASP 6.6.1. The cell has 180 sites, on a lattice from r²SCAN in our DFT code, with one mean-value k-point, a cutoff of 410 eV and the PAW files O, P_GW, Si_GW and Zr_sv. The start is the lowest state of this charge in an earlier search of many sites, shapes and spins, in r²SCAN and HSE06. Its relaxation is in the meta-GGA r²SCAN, as a closed shell. That state's bonds, charges and core levels are used to choose at most three atoms, within 5.5 Å of the defect. On that structure, r²SCAN, the screened hybrid HSE06 and the GGA PBEsol give each one's binding energy as the difference of two total energies (ΔSCF), without and with a whole core hole. Its electron leaves the cell, the valence electrons relax, and the atoms and the other core electrons are held. The hole has no spin, and there is no spin–orbit coupling. Such an energy holds a constant of the PAW file, so only its shift is given, from a reference in the same supercell. Our own code aligns each cell with the perfect one by its far atoms' core levels, and takes out the potential of a charged defect's images, as Kumagai and Oba's point charges (Phys. Rev. B 89, 195205) in the crystal's calculated static permittivity. Bader charges are from critic2, with the smooth valence density summed in the whole density's basins, so they can differ from all-electron ones. The warm-ups start from neutral atoms' density, which in a charged cell draws a harmless warning from VASP's mixer (BRMIX).", "definitions": "A positive shift is to a higher binding energy. It's that between two peaks of one sample, with one Fermi level, in the limit of few defects. A defect that moves the Fermi level also moves all the peaks together, which isn't counted. A charged defect's own potential is counted, with no screening by free carriers or by a nearby defect of the other sign. The initial-state part is from the Kohn–Sham core level in the ground state, and the screening part is the rest, which is negative where the electrons screen the hole better than at the reference. The final state is the one that an SCF with a closed shell reached, and there are no satellites, widths or intensities. Few atoms lie beside a dilute defect, so a shift doesn't show that its peak could be seen. A small v is a vacancy.", "lab_check": "This method missed its lab check, whose mark was a mean miss of 25%. On 36 shifts of a host's atom with one or two known bonds changed, r²SCAN's mean miss was 0.63 eV, or 56% of the measured shifts' mean size (59% in HSE06 and 52% in PBEsol). Of the 34 that were measured at 0.3 eV or more, it gave 33 the right sign and 1 almost no shift, but it gave the smaller shift of Si–H in silicon the wrong sign. All are lines of O, C, Si, Ge or As, so no metal's line was checked, and none was measured at a lone defect in a bulk crystal. They are of the same bond at a surface, at an interface or in a film, where its strain, screening and charge differ. Our shift was too large in 13 of the 14 where our defect was charged (mostly O–H), and too small in 15 of the 22 where it was neutral. On 6 shifts between two forms of a guest, mostly in heavily doped or implanted samples, r²SCAN's mean miss was 2.55 eV (89%), with every sign right. Most of that miss is from two shifts in SiO₂ between forms of opposite charge, which it made about 2.5 times too large.", "known_error": "In our tests in r²SCAN, a cell about twice as large moved 35 shifts at 16 charged defects by a mean 0.02 eV (1.5% of their mean size) and at most 0.08, and 12 shifts at 6 neutral ones by a mean 0.04 eV (6%) and at most 0.15, at a deep defect in silicon. A cutoff of 600 eV with harder PAW files for the light elements moved 20 shifts by a mean 0.01 eV (0.7%). Like atoms' core levels in the perfect cells differ by up to 0.04 eV, and mostly by under 0.01, so a shift of under 0.1 eV means little. Searching 61 defects again, with three times the random moves, found a lower state at 7 of their 183 stable charges (4%).", "notes": ["In our tests on a few gas molecules, the frozen core of this PAW file for P made P 2p shifts about 8% larger than all-electron ΔSCF's in PySCF."], "lines": [{"line": "P 2p", "atom": "P1", "which": "the defect's own P", "neighbours_in_r²SCAN": "4 O at 1.50 to 1.57 Å", "Bader_charge_in_r²SCAN_e": 3.75, "against": "the line of P_Si(+1) in the same crystal", "shift_eV": {"r²SCAN": -1.1, "HSE06": -1.14, "PBEsol": -1.06}, "agreement_between_methods": "The three methods agree on the sign. They span 0.08 eV, or 7% of their mean size.", "parts_in_r²SCAN_eV": {"initial_state": -1.1, "screening": 0.0}, "alignment_and_images_included_in_r²SCAN_eV": -0.69, "reference_sites_in_r²SCAN": [{"neighbours": "4 O at 1.54 Å", "Bader_charge_e": 3.75}]}, {"line": "O 1s", "atom": "O6", "which": "the O whose bonds the defect changes most, or one of several such, which is on or near a site of its own, 1.9 Å from the nearest part of the defect", "neighbours_in_r²SCAN": "1 O at 1.49 Å and 1 Si at 1.70 Å", "Bader_charge_in_r²SCAN_e": -0.79, "against": "the line of O in the perfect crystal", "note": "With the hole the lowest empty level lies only 0.05 eV in r²SCAN and 0.04 eV in PBEsol above the highest filled one, at this k-point. So some charge may have fallen towards that hole, or another final state may lie close by, and this shift is less sure.", "shift_eV": {"r²SCAN": 1.73, "HSE06": 1.98, "PBEsol": 1.55}, "agreement_between_methods": "The three methods agree on the sign. They span 0.43 eV, or 25% of their mean size.", "parts_in_r²SCAN_eV": {"initial_state": 1.85, "screening": -0.12}, "alignment_and_images_included_in_r²SCAN_eV": -0.43, "reference_sites_in_r²SCAN": [{"neighbours": "1 Si at 1.62 Å and 2 Zr at 2.13 to 2.28 Å", "Bader_charge_e": -1.48}]}, {"line": "Zr 3d", "atom": "Zr17", "which": "the Zr whose bonds the defect changes most, or one of several such, which is on or near a site of its own, 3.5 Å from the nearest part of the defect", "neighbours_in_r²SCAN": "7 O at 2.08 to 2.22 Å", "Bader_charge_in_r²SCAN_e": 2.75, "against": "the line of Zr in the perfect crystal", "shift_eV": {"r²SCAN": -0.05, "HSE06": -0.03, "PBEsol": -0.06}, "agreement_between_methods": "The three methods agree that it's within 0.1 eV of zero. They span 0.03 eV.", "parts_in_r²SCAN_eV": {"initial_state": -0.08, "screening": 0.03}, "alignment_and_images_included_in_r²SCAN_eV": -0.43, "reference_sites_in_r²SCAN": [{"neighbours": "8 O at 2.13 to 2.28 Å", "Bader_charge_e": 2.75}]}], "structure_in_r²SCAN": {"shape": "One P lies on a 4-fold site of Si, with 4 O at 1.50 to 1.57 Å. An 8-fold site of Zr is empty, 2.98 Å from the P. Of the host's other atoms, these have drawn together: O–O from 2.85 to 1.49 Å.", "largest_force_eV_per_Å": 0.03, "triplet_above_the_closed_shell_at_this_structure_and_k_point_eV": 3.23, "nearest_and_most_shifted_atoms": {"columns": "atom, x, y and z (Å from the defect's middle), Bader charge (e), and initial-state shift (eV; O 1s, P 2p, Si 2p and Zr 3d) from its own site in the perfect crystal, or for one of the defect's own atoms from its reference", "rows": ["P1 0.002 -0.011 -1.492 +3.75 -1.10", "O2 -0.001 1.249 -0.684 -1.47 -0.43", "O3 -0.003 -1.260 -0.627 -1.46 -0.09", "O4 1.182 -0.036 -2.535 -1.48 +0.35", "O5 -1.177 -0.031 -2.535 -1.48 +0.34", "O6 -0.392 -1.553 2.476 -0.79 +1.85", "O7 -0.023 2.178 1.852 -1.43 -1.51", "O8 -2.213 0.023 1.153 -1.42 -1.37", "O9 2.218 -0.008 1.110 -1.44 -1.66", "O10 -1.053 -0.598 3.404 -0.84 +2.26", "O11 1.459 0.052 3.680 -1.46 -1.22", "Zr12 -0.001 0.007 -4.511 +2.75 -0.07", "Si13 0.150 -0.081 4.510 +3.18 -0.16", "O14 0.005 -2.082 -4.079 -1.49 -0.13", "O15 0.018 2.085 -4.059 -1.48 -0.18", "Si16 -0.097 -3.095 3.123 +3.17 +0.03", "Zr17 -0.006 -3.277 -0.132 +2.75 -0.08", "Zr18 3.283 0.018 2.900 +2.74 -0.91", "Si19 3.346 0.005 -0.005 +3.17 -0.79"]}, "references": {"P_Si(+1)": "One P lies on a 4-fold site of Si, with 4 O at 1.54 Å."}, "primitive_cell_Å": ["3.3114 3.3114 2.9940", "-3.3114 -3.3114 2.9940", "3.3114 -3.3114 -2.9940"], "supercell_matrix": [[-3, -2, -2], [2, 0, -1], [0, -1, 2]], "nearest_image_Å": 13.8}, "run_times": ["r²SCAN relaxation in VASP, with core levels and a triplet's single point, 2 runs (179 to 180 atoms): 1,321 to 1,927 s each on 16 vCPUs (AMD EPYC, Intel Xeon).", "r²SCAN relaxation of the perfect cell in VASP, with core levels (180 atoms): 726 s on 16 vCPUs (AMD EPYC).", "r²SCAN single point in VASP, and its Bader charges in critic2, 3 runs (179 to 180 atoms): 305 to 468 s each on 16 vCPUs (AMD EPYC, Intel Xeon).", "r²SCAN single points without a core hole and with each, in VASP, from a semilocal warm-up, 4 runs (179 to 180 atoms): 641 to 2,178 s each on 16 vCPUs (AMD EPYC).", "HSE06 single point without a core hole, in VASP, from a semilocal warm-up, 3 runs (179 to 180 atoms): 1,533 to 2,175 s each on 16 vCPUs (AMD EPYC).", "HSE06 single point with a core hole, in VASP, from a semilocal warm-up, 6 runs (179 to 180 atoms): 1,510 to 5,208 s each on 16 vCPUs (AMD EPYC, Intel Xeon).", "PBEsol single points without a core hole and with each, in VASP, from a semilocal warm-up, 4 runs (179 to 180 atoms): 291 to 850 s each on 16 vCPUs (AMD EPYC, Intel Xeon).", "PBEsol single point without a core hole, in VASP, from a semilocal warm-up (180 atoms): 254 s on 16 vCPUs (AMD EPYC)."]}